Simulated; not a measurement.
{"formula": "Ba2HfSe2S2", "space_group": "I4/mmm", "property": "large polarons", "method": {"name": "r²SCAN+rVV10, by Fröhlich's model and Feynman's solution of it, from the band masses, the Born charges and the vibrations at Γ, with the response to a field in r²SCAN", "program": "dft", "known_error": "In our tests on six simple semiconductors and halides, the electrons' coupling lay within 20% of the value that follows from measurements in five (listed by Devreese, arXiv:cond-mat/0004497) and was half of it in CuCl (whose measured phonon we took from memory), and holes, edges of d or f bands and compounds of Pb, Bi or Po weren't tested."}, "notes": ["Spin–orbit coupling is left out. Where an edge is made of the levels of Hf or Se, other than s levels, it can change that carrier's mass severalfold, and the other values change with the mass.", "Masses are in electron masses, at the polar phonons' energy from each band edge, and α is the Fröhlich coupling. The model leaves out short-range forces, which can trap a carrier whatever its α.", "Here k is in the reciprocal vectors of the cell that is given.", "The remaining notes are on the crystal's structure and ground state.", "With spin–orbit coupling a gap in r²SCAN+rVV10 is usually too narrow, so it needn't be nearer the real one than the gap without."], "caution": "Some of these results are doubtful; see the notes after them.", "values": {"electron_frohlich_coupling": 1.51, "electron_polaron_binding_meV": 44, "electron_polaron_mass_m_e": 0.46, "hole_frohlich_coupling": null, "hole_polaron_binding_meV": null, "hole_polaron_mass_m_e": null, "mean_longitudinal_polar_phonon_meV": 29}, "structure": {"cell": {"a": 4.939, "c": 16.352}, "sites": [["Ba", "4e", 0, 0, 0.3611], ["Hf", "2a", 0, 0, 0], ["Se", "4e", 0, 0, 0.1644], ["S", "4c", 0, 0.5, 0]], "relaxed_in": "r²SCAN+rVV10", "starting_structure": "a calculated one from the Alexandria database"}, "ground_state": {"method": "r²SCAN+rVV10", "program": "dft", "energy_above_hull_meV_per_atom": 0, "magnetic_order": "none"}, "notes_on_the_results": {"notes": ["ε∞ is 6.64 and ε₀ is 25.4, and 1/ε∞ − 1/ε₀, as a mean over directions, is 0.110. The longitudinal polar modes that screen most lie between 23 and 51 meV.", "Electrons, at Γ: the conductivity mass is 0.29, and α uses ⟨√m⟩² = 0.39. Summed over the polar modes, α is 1.51, and with a mean phonon of 28 meV the length √(ħ/2mω) is 18.5 Å. The polaron is bound by 43.7 meV, and its mass is 0.46. With the band's anisotropy, the coupling is taken to add to the polaron's mass as α = 2.24 would in a round band. By direction and band, the masses run from about 0.18 to 6.2 or more, so one mass stands for them only roughly. At 0.38 Å⁻¹ from this edge the band is still within 0.01 eV of it, where even the heaviest fitted mass would put it 0.09 eV away. So the band is flatter along that way than the model takes it to be, or has another valley there, and these carriers' values are rough.", "Holes, at Γ: the conductivity mass is 0.70, and α uses ⟨√m⟩² = 0.97. Summed over the polar modes, α is 2.45, and with a mean phonon of 29 meV the length √(ħ/2mω) is 11.7 Å. The polaron is bound by 72.8 meV, and its mass is 1.6. With the band's anisotropy, the coupling is taken to add to the polaron's mass as α = 3.69 would in a round band. By direction and band, the masses run from about 0.24 to 2.5 or more, so one mass stands for them only roughly. None of these numbers for the holes counts as a value, since in r²SCAN+rVV10 another valley at the zone-boundary point k = (0.5, 0.5, 0), or a flat stretch of the band, lies within 0.05 eV of their edge, and the model leaves that out.", "With so narrow a calculated gap, ε∞ and a light band's mass can be far off, and the polarons' values with them.", "The remaining notes are on the crystal's structure and ground state.", "At its size, the gap in r²SCAN+rVV10 is typically 20 to 40% too narrow, by our tests, and can be under half the real one."]}, "run_times": {"this_property": ["r²SCAN+rVV10 finite-difference Γ-point phonons with their ground state (7 atoms, 147 k-points): 34 s on 16 vCPUs (AMD EPYC).", "r²SCAN DFPT permittivity and Born charges with their ground state (7 atoms, 147 k-points, further k-points of its own for the field's response): 23 s on 16 vCPUs (AMD EPYC).", "r²SCAN+rVV10 single point with band energies, 4 runs (7 atoms, 147 k-points): from 6 s (bands at 15 k-points) to 14 s (bands at 49 k-points) on 4 vCPUs, summing to 37 s.", "Together these used 18 vCPU-minutes."]}}